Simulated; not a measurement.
{"formula": "Cu2CdGeS4", "space_group": "I-42m", "property": "surface energy and band edges", "of": {"face": "(1 0 3)", "terminations": ["half a plane of Cu, with S at 0.36 Å beneath it as cut", "half a plane of Cu, with S at 0.22 Å beneath it as cut"]}, "method": {"name": "r²SCAN on a slab", "program": "dft"}, "notes": ["The cut leaves half of one plane on each side, and a face that ends in a whole plane can have very different values.", "The cut breaks 7.5 Cu–S (2.30 Å), 1.9 Cd–S (2.54 Å) and 1.9 Ge–S (2.25 Å) bonds per nm², for the two new faces together.", "The slab's two sides differ, so its energy and stress are their means, and any pair of numbers is in the order of the terminations.", "The slab is bare and stoichiometric. A learned potential (PET-OMat) chose its cut.", "The remaining notes are on the crystal's structure and ground state.", "r²SCAN puts Cu's and Ag's filled d levels too high, so such a compound's gap is typically 0.6 to 1.1 eV too narrow, and can close."], "caution": "Some of these results are doubtful; see the notes after them.", "structure": {"cell": {"a": 5.495, "c": 10.474}, "sites": [["Cu", "4d", 0, 0.5, 0.25], ["Cd", "2a", 0, 0, 0], ["Ge", "2b", 0, 0, 0.5], ["S", "8i", 0.2267, 0.2267, 0.3663]], "relaxed_in": "r²SCAN", "starting_structure": "a calculated one from the Alexandria database", "slab": {"atoms": 96, "thickness_A": 17.7, "surface_cell": {"a": 10.14, "b": 10.99, "gamma": 74.3}}}, "values": {"mean_surface_energy_J_per_m2": null, "ionisation_energy_eV": null, "electron_affinity_eV": null}, "ground_state": {"method": "r²SCAN", "program": "dft", "energy_above_hull_meV_per_atom": 0, "magnetic_order": "none"}, "notes_on_the_results": {"notes": ["As cut, the slab has an electric field inside, from a polar cut or from charge that passes between its sides, and it wasn't relaxed. Another termination of this face needn't have one. Such a field tilts a slab's levels, and makes its energy depend on its thickness. So its figures are unreliable, and none is given as a value."], "on_the_method": {"known_error": "None applies, since it gives no value."}}, "run_times": {"this_property": ["The learned potential PET-OMat, first guess at the structure, which DFT may not use (8 atoms): 11 s on 4 vCPUs (AMD EPYC).", "The learned potential PET-OMat, screening and relaxations of candidate slabs, 4 runs (at most 128 atoms): from 49 s (1 face) to 4.3 min (12 faces) on 16 vCPUs (AMD EPYC), summing to 7.9 min.", "r²SCAN relaxation in a fixed cell, 6 runs (cell with vacuum): from 21 s (24 atoms, 16 k-points, 5 steps) to 73 s (48 atoms, 15 k-points, 5 steps) on 16 vCPUs, summing to 4.3 min.", "r²SCAN single point, 10 runs: from 17 s (24 atoms, 9 k-points, cell with vacuum) to 86 s (8 atoms, 1,323 k-points) on 4 vCPUs (AMD EPYC), summing to 6.6 min.", "r²SCAN single point, 14 runs: from 14 s (32 atoms, 6 k-points, cell with vacuum) to 5.2 min (96 atoms, 30 k-points, cell with vacuum) on 16 vCPUs, summing to 17 min.", "r²SCAN single point with band energies, 3 runs (cell with vacuum): from 51 s (32 atoms, 36 k-points, bands at 28 k-points) to 95 s (48 atoms, 18 k-points, bands at 22 k-points) on 16 vCPUs (AMD EPYC), summing to 3.5 min.", "r²SCAN single point with band energies, 2 runs (8 atoms, bands at 1 k-point): 7 s (5×5×5 k-mesh) and 9 s (147 k-points) on 4 vCPUs (AMD EPYC).", "HSE06 single point with band energies (8 atoms, 5×5×5 k-mesh, bands at 1 k-point): 45 s on 16 vCPUs (AMD EPYC).", "HSE06 single point, 3 runs (cell with vacuum): from 43 s (24 atoms, 9 k-points) to 59 s (32 atoms, 6 k-points) on 16 vCPUs (AMD EPYC), summing to 2.7 min.", "Together these used 10 vCPU-hours.", "These runs were for 6 cuts of its faces together."]}}